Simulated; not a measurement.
{"formula": "RbPbI3", "space_group": "Pnma", "property": "dielectric response", "method": {"name": "r²SCAN perturbation theory for the field, and r²SCAN+rVV10 finite displacements for the vibrations, at 0 K", "program": "dft", "known_error": "In our tests of r²SCAN on salts of Pb or Bi, without spin–orbit coupling, the static permittivity was typically 17% from the measured one and up to 68% (12 crystals), and no electronic permittivity under 10 was compared with a measurement."}, "notes": ["The indices and the reflectance, at normal incidence, hold well below the gap and above the vibrations, and the polarisability is by Clausius and Mossotti's relation. A single permittivity is a mean over directions, and the single index and the reflectance follow from the mean electronic permittivity. The principal indices are listed lowest first, and the birefringence is their spread.", "Tensors have x along a and y in the plane of a and b, and a Born tensor is that of the atom at its site's listed position, with a row for each direction of the field. An element's sites are numbered in the structure's order.", "The listed frequencies are harmonic, at Γ and transverse, with each degenerate set given once. Stability away from Γ wasn't calculated.", "The remaining notes are on the crystal's structure and ground state.", "Without spin–orbit coupling, the gap in r²SCAN+rVV10 of a halide of Tl or Pb is typically about 10% too narrow.", "With spin–orbit coupling a gap in r²SCAN+rVV10 is usually too narrow, so it needn't be nearer the real one than the gap without."], "caution": "Some of these results are doubtful; see the notes after them.", "structure": {"cell": {"a": 10.233, "b": 4.769, "c": 17.35}, "sites": [["Rb", "4c", 0.0866, 0.25, 0.1748], ["Pb", "4c", 0.3342, 0.25, 0.9412], ["I", "4c", 0.1917, 0.25, 0.7847], ["I", "4c", 0.3429, 0.25, 0.5104], ["I", "4c", 0.4722, 0.25, 0.1165]], "relaxed_in": "r²SCAN+rVV10", "starting_structure": "a calculated one from the Materials Project"}, "values": {"static_permittivity": 12.2, "electronic_permittivity": 4.6, "ionic_permittivity": 7.61, "refractive_index": 2.15, "principal_refractive_indices": [2.095, 2.098, 2.242], "birefringence": 0.147, "reflectance_below_the_gap": 0.133, "electronic_polarisability_Å3_per_formula_unit": 27.6, "static_permittivity_tensor": [[10.1, 0, 0], [0, 17.5, 0], [0, 0, 9.11]], "electronic_permittivity_tensor": [[4.39, 0, 0], [0, 5.03, 0], [0, 0, 4.4]], "born_charges_e": [{"site": "Rb", "mean": 1.34, "tensor": [[1.4, 0, -0.13], [0, 1.14, 0], [0.1, 0, 1.49]]}, {"site": "Pb", "mean": 3.31, "tensor": [[2.75, 0, 0.44], [0, 4.26, 0], [0.44, 0, 2.92]]}, {"site": "I1", "mean": -1.33, "tensor": [[-1.27, 0, -0.66], [0, -0.82, 0], [-0.58, 0, -1.91]]}, {"site": "I2", "mean": -1.61, "tensor": [[-1.31, 0, -0.54], [0, -2.52, 0], [-0.42, 0, -1.0]]}, {"site": "I3", "mean": -1.71, "tensor": [[-1.57, 0, -0.17], [0, -2.06, 0], [-0.15, 0, -1.5]]}], "infrared_active_frequencies_cm-1": [19, 25, 36, 36, 37, 39, 53, 58, 59, 64, 64, 65, 67, 76, 80, 81, 88, 88, 93, 100, 105, 123], "permittivity_that_each_adds": [0.0, 0.42, 0.25, 0.09, 0.03, 0.0, 0.28, 0.07, 2.55, 0.17, 1.3, 0.39, 0.41, 0.35, 0.19, 0.05, 0.13, 0.23, 0.23, 0.3, 0.17, 0.0], "other_optical_frequencies_cm-1": [16, 20, 24, 28, 30, 31, 32, 37, 41, 46, 46, 46, 50, 50, 52, 54, 57, 61, 61, 63, 66, 66, 67, 68, 71, 74, 81, 85, 86, 89, 93, 103, 103, 109, 119], "highest_polar_longitudinal_frequency_cm-1": 124}, "measured": ["Measured on RbPbI3 (Pnma): electronic permittivity 4.82 (film, refractive index from interference)."], "ground_state": {"method": "r²SCAN+rVV10", "program": "dft", "energy_above_hull_meV_per_atom": 0, "magnetic_order": "none"}, "notes_on_the_results": {"notes": ["Of the 7.61 that the ions add to the mean permittivity, 2.55 comes from the vibration at 59 cm⁻¹ (kinetic energy 61% I and 37% Pb) and 1.30 from that at 64 cm⁻¹ (55% Rb and 40% I). The lowest vibration that adds 0.1 or more is at 25 cm⁻¹ (66% I and 24% Rb), and adds 0.42. The polar vibrations' mean frequency, weighted by what each adds and taken over inverse squares, is 55 cm⁻¹.", "The lowest optical vibration's kinetic energy is 57% I, 26% Rb and 17% Pb, and the highest one's 52% I and 46% Pb.", "The lowest frequency is too near zero to tell whether the crystal would distort, since for such a vibration a real one under 20 cm⁻¹ can't be told from an imaginary one.", "The structure's symmetry forbids piezoelectricity.", "The remaining notes are on the crystal's structure and ground state.", "The ground state's band edges weren't searched for again with spin–orbit coupling, so its gap with that may be too wide."]}, "run_times": {"this_property": ["r²SCAN+rVV10 finite-difference Γ-point phonons with their ground state (20 atoms, 20 k-points): 1.8 min on 16 vCPUs (AMD EPYC).", "r²SCAN DFPT permittivity and Born charges with their ground state (20 atoms, 20 k-points, further k-points of its own for the field's response): 63 s on 16 vCPUs (AMD EPYC).", "Together these used 45 vCPU-minutes."]}}